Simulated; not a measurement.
{"material": "amorphous Al₇₃Mg₂₇ oxide", "family": "silicate glasses and oxynitrides", "design": {"base": "Al", "second": "Mg", "second_percent": 27, "third": null, "third_percent": 0, "fourth": null, "fourth_percent": 0, "nitrogen": 0}, "nominal_atomic_percent": {"Al": 30.87, "Mg": 11.42, "O": 57.72}, "method": "One cell of this glass, which learned potentials quenched from the melt and DFT then relaxed. One cell's values scatter about the glass's. Springs kept the hot anions from pairing. So fast a quench leaves more disorder than a real glass has, and the composition may really crystallise or unmix. VASP then calculated the cells in r²SCAN+rVV10 at one k-point, without spin. A cell counts as relaxed if no force is over 0.15 eV/Å. A learned potential proposes how the ions follow a strain or a field, and directions in which it slides are pinned. That can leave one cell's modulus a fifth too high. The moduli are Voigt's averages, an upper bound. Neighbours are counted within 1.32 times the cation's usual distance to its three nearest anions, and their means are over the cations. The mean bond length averages each kind of bond's median. The formation energy is from the elements' crystals and molecules, whose runs had their own cutoff and k-meshes, with no correction. The electrons' responses are plain r²SCAN's. The spectrum is of independent electrons on a finer mesh, with the empty bands raised by HSE06's shift. Tauc's line is fitted where α is 30,000 to 200,000 per cm, and no gap is given where it ends well below the cells' lowest transitions. The index is at 633 nm, from ε∞ in a finite field, with that spectrum's dispersion.", "check_against_measurements": {"summary": "Against measurements on dense films and bulk glasses of oxides and oxynitrides, this method's mean error, and its root-mean-square error in a change, were: density 1% low and 5% (45 cases); Young's modulus 18% low and 21% (29 cases); index 1% high and 3% (34 cases); dielectric constant κ 3% low and 37% (76 cases); Tauc gap 13% low and 23% (31 cases, and 1 with no value). Over amorphous materials of all sorts, they were 1% high and 2% for 50 bond lengths, and 1% high and 13% for 53 coordination numbers. No formation energy or thermal conductivity was compared.", "properties": {"density": {"bar": "met", "least_change_taken_as_resolved": "12%"}, "Young's modulus": {"bar": "missed, with an error in a change of 21% (23% among films), against a bar of 11% and 64% for predicting no change", "least_change_taken_as_resolved": "26%"}, "refractive index": {"bar": "missed, with an error in a change of 4.1% among films, against a bar of 3.5% and 19% for predicting no change", "least_change_taken_as_resolved": "7%"}, "dielectric constant κ": {"bar": "missed, with an error in a change of 37% (45% among films), against a bar of 15% and 90% for predicting no change", "least_change_taken_as_resolved": "57%"}, "Tauc gap": {"bar": "missed, with an error in a change of 23%, against a bar of 9% and 39% for predicting no change", "least_change_taken_as_resolved": "26%"}, "mean bond length": {"bar": "missed, with an error in a change of 2.7% among films, against a bar of 2% and 22% for predicting no change", "least_change_taken_as_resolved": "4%"}, "mean coordination number": {"bar": "missed, with an error in a change of 13% (15% among films), against a bar of 10% and 69% for predicting no change", "least_change_taken_as_resolved": "17%"}}}, "atoms_in_the_cell": {"Al": 30, "Mg": 11, "O": 56}, "density_g_per_cm3": 2.874, "youngs_modulus_gpa": 126.965, "mean_coordination": 4.366, "mean_bond_length_angstrom": 1.843, "formation_energy_ev_per_atom": -3.147, "static_dielectric_constant": 7.17, "refractive_index": 1.633, "tauc_gap_ev": 5.293, "bulk_modulus_gpa": 106.951, "shear_modulus_gpa": 48.752, "electronic_dielectric_constant": 2.624, "hse06_gap_between_levels_at_gamma_ev": 5.047, "failures": [], "structure_from_the_learned_potential": {"cubic_cell_side_angstrom": 10.448, "positions_angstrom": {"Al": [[4.122, 0.779, 7.356], [4.721, 2.567, 4.593], [10.006, 3.694, 4.746], [6.133, 6.795, 5.412], [7.15, 8.54, 2.242], [9.392, 0.069, 7.732], [7.154, 2.556, 1.256], [6.526, 4.984, 8.277], [2.017, 7.83, 3.47], [2.951, 0.474, 3.102], [1.287, 9.903, 5.853], [6.851, 5.55, 2.312], [3.147, 7.269, 6.06], [1.969, 2.698, 0.789], [4.445, 8.315, 8.936], [1.321, 4.98, 7.067], [9.978, 9.101, 3.199], [4.101, 1.036, 10.137], [4.287, 5.648, 3.54], [3.148, 8.95, 0.911], [7.775, 1.669, 4.12], [6.772, 9.3, 7.458], [0.432, 1.299, 3.157], [9.829, 2.26, 9.971], [8.482, 10.24, 10.199], [9.607, 5.302, 9.216], [5.774, 0.31, 1.885], [8.794, 3.067, 7.322], [3.719, 3.683, 9.034], [8.367, 9.141, 5.218]], "Mg": [[5.697, 10.011, 4.797], [4.138, 5.69, 0.427], [9.971, 7.897, 7.991], [2.205, 2.39, 6.499], [1.632, 10.292, 8.998], [6.579, 1.825, 9.01], [7.477, 7.458, 9.988], [0.234, 7.761, 0.601], [1.922, 4.829, 4.24], [7.007, 4.368, 5.463], [9.846, 4.608, 1.701]], "O": [[2.243, 8.509, 5.156], [5.67, 1.793, 0.51], [4.537, 1.035, 3.64], [2.412, 3.897, 7.911], [9.164, 8.539, 9.851], [2.355, 0.509, 7.056], [5.142, 5.403, 2.041], [8.554, 8.996, 7.042], [6.772, 5.787, 4.077], [4.471, 6.854, 4.899], [2.706, 6.277, 3.075], [7.291, 6.998, 1.443], [10.169, 5.88, 0.291], [8.182, 1.879, 0.005], [3.846, 4.046, 4.15], [1.614, 0.649, 4.419], [7.596, 0.146, 8.599], [2.0, 1.833, 2.347], [0.234, 3.007, 0.827], [10.051, 0.591, 9.423], [0.487, 7.805, 2.602], [8.361, 8.505, 3.489], [5.446, 10.271, 6.76], [1.681, 8.918, 10.432], [5.771, 9.292, 2.962], [2.367, 1.482, 10.048], [7.573, 0.236, 5.005], [7.768, 4.139, 1.743], [4.026, 10.081, 8.995], [7.14, 3.323, 7.897], [6.723, 8.372, 5.668], [3.567, 7.627, 7.648], [10.09, 0.073, 2.227], [8.816, 4.112, 5.918], [2.054, 5.958, 5.858], [7.108, 1.388, 2.532], [0.132, 6.014, 7.913], [9.432, 1.546, 6.865], [4.55, 2.077, 8.684], [0.14, 4.653, 3.45], [6.188, 8.171, 8.678], [10.16, 9.412, 4.941], [6.485, 2.78, 4.638], [5.045, 4.868, 9.223], [4.12, 7.674, 0.142], [7.911, 5.772, 9.047], [2.777, 9.181, 2.656], [9.75, 3.564, 8.762], [0.477, 9.5, 7.482], [0.969, 3.666, 5.785], [3.057, 3.975, 0.249], [6.271, 5.643, 6.691], [4.104, 0.031, 1.161], [9.51, 2.195, 3.927], [7.194, 9.738, 0.896], [4.09, 2.129, 6.128]]}}, "structure_relaxed_by_dft": {"cubic_cell_side_angstrom": 10.446, "positions_angstrom": {"Al": [[4.12, 0.779, 7.355], [4.721, 2.566, 4.591], [10.005, 3.691, 4.746], [6.138, 6.79, 5.405], [7.138, 8.542, 2.24], [9.391, 0.063, 7.733], [7.148, 2.554, 1.252], [6.529, 4.983, 8.274], [2.007, 7.826, 3.468], [2.952, 0.475, 3.087], [1.285, 9.897, 5.855], [6.855, 5.552, 2.31], [3.155, 7.262, 6.056], [1.965, 2.706, 0.793], [4.451, 8.319, 8.935], [1.326, 4.972, 7.06], [9.965, 9.099, 3.2], [4.099, 1.04, 10.139], [4.274, 5.648, 3.529], [3.151, 8.949, 0.917], [7.77, 1.667, 4.122], [6.774, 9.295, 7.455], [0.432, 1.295, 3.164], [9.826, 2.26, 9.973], [8.469, 10.246, 10.201], [9.61, 5.296, 9.211], [5.757, 0.32, 1.912], [8.79, 3.062, 7.317], [3.721, 3.683, 9.034], [8.362, 9.139, 5.217]], "Mg": [[5.69, 9.991, 4.804], [4.15, 5.69, 0.421], [9.966, 7.888, 7.979], [2.202, 2.383, 6.504], [1.62, 10.295, 9.003], [6.573, 1.821, 9.003], [7.483, 7.456, 9.984], [0.23, 7.773, 0.594], [1.923, 4.815, 4.233], [7.014, 4.373, 5.457], [9.852, 4.626, 1.699]], "O": [[2.237, 8.496, 5.158], [5.658, 1.801, 0.512], [4.545, 1.043, 3.62], [2.409, 3.89, 7.914], [9.159, 8.548, 9.846], [2.354, 0.501, 7.062], [5.146, 5.411, 2.041], [8.552, 8.996, 7.038], [6.803, 5.794, 4.075], [4.476, 6.844, 4.891], [2.695, 6.274, 3.068], [7.291, 7.002, 1.437], [10.174, 5.89, 0.281], [8.18, 1.868, 0.009], [3.85, 4.043, 4.138], [1.62, 0.64, 4.417], [7.591, 0.143, 8.596], [1.992, 1.839, 2.351], [0.231, 3.021, 0.824], [10.049, 0.592, 9.424], [0.477, 7.803, 2.601], [8.35, 8.504, 3.491], [5.44, 10.262, 6.761], [1.69, 8.913, 10.427], [5.759, 9.286, 2.966], [2.365, 1.485, 10.053], [7.56, 0.232, 5.001], [7.765, 4.139, 1.735], [4.037, 10.081, 9.002], [7.137, 3.321, 7.897], [6.72, 8.368, 5.674], [3.577, 7.629, 7.643], [10.083, 0.075, 2.229], [8.821, 4.119, 5.921], [2.068, 5.945, 5.854], [7.102, 1.394, 2.535], [0.129, 6.003, 7.899], [9.437, 1.545, 6.866], [4.543, 2.08, 8.681], [0.146, 4.644, 3.447], [6.192, 8.167, 8.68], [10.153, 9.414, 4.941], [6.486, 2.782, 4.643], [5.049, 4.867, 9.218], [4.126, 7.675, 0.144], [7.912, 5.767, 9.05], [2.77, 9.177, 2.658], [9.737, 3.559, 8.761], [0.478, 9.496, 7.482], [0.975, 3.661, 5.78], [3.061, 3.979, 0.25], [6.281, 5.644, 6.688], [4.094, 0.038, 1.171], [9.502, 2.193, 3.928], [7.187, 9.744, 0.904], [4.082, 2.116, 6.118]]}}, "run_times": ["melt and quench on the learned potential PET-MAD-S 1.6 (with VASP's single points, to correct its pressure), 6 runs (97 to 99 atoms): 4,698 to 5,526 s each on 4 vCPUs (AMD EPYC).", "r²SCAN+rVV10 relaxation in VASP, 6 runs (97 to 99 atoms): 175 to 290 s each on 16 vCPUs (AMD EPYC).", "r²SCAN response to a field in VASP, 4 runs (97 atoms): 629 to 926 s each on 16 vCPUs (AMD EPYC).", "r²SCAN+rVV10 force constants in VASP, 4 runs (97 atoms): 505 to 742 s each on 16 vCPUs (AMD EPYC).", "r²SCAN+rVV10 elastic constants in VASP, 6 runs (97 to 99 atoms): 502 to 2,207 s each on 16 vCPUs (AMD EPYC).", "HSE06 levels in VASP, 4 runs (97 atoms): 122 to 129 s each on 16 vCPUs (AMD EPYC).", "r²SCAN optical spectrum in VASP, 4 runs (97 atoms): 260 to 531 s each on 16 vCPUs (AMD EPYC, Intel Xeon)."]}